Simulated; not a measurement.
{"property": "adsorption energy", "adsorbate": "SiCl4", "adsorbate_name": "silicon tetrachloride", "adsorbate_formula": "Cl4Si", "surface": "θ-TaN(0001), with a full layer of NH in the places of the next N", "series": ["Adsorption of the chlorosilanes on θ-TaN(0001), with a full layer of NH in the places of the next N, changing the number of Cl", "Adsorption of the compounds SiX4 on θ-TaN(0001), with a full layer of NH in the places of the next N, changing the ligands", "Adsorption of the compounds MCl4 on θ-TaN(0001), with a full layer of NH in the places of the next N, changing the central atom M", "Adsorption of SiCl4 on NHx-ended nitrides, changing the nitride"], "definition": "The energy of the slab with one adsorbate, less those of the relaxed clean slab and the free adsorbate, so that a negative one means binding. It has no zero-point, thermal or spin–orbit term.", "method": "Plane-wave PAW DFT, with a dipole correction and Gaussian smearing of 0.2 eV, extrapolated to none. r²SCAN+rVV10 relaxed the slabs at a cutoff of 570 eV with a shifted 2×2 mesh, and their energies are single points with a shifted 3×3 mesh. rev-vdW-DF2 and vdW-DF2 each relaxed the lowest structure and its references again, with no search of its own (so a looser form may be lower in it) and with the slab scaled to its own lattice, at 510 eV (570 for vdW-DF2). The free adsorbate is in a box, at Γ with 0.01 eV of smearing. The DFT code's cutoffs are the middle of a smooth edge, and its single points have its search for lower electronic states. The slab's runs have no spin.", "slab": "The slab was cut from the bulk crystal, with 7 atomic layers, and Ta outermost on both sides. The lowest 3 are held at the bulk's places. Its cell has 48 Ta, 48 N and 12 H, and one adsorbate on one side, which is 1.12 per nm².", "search": "The learned potential PET-MAD with D3 and another learned potential proposed poses from 208 starts and 48 further moves. DFT took a few steps in 10 trials, and went on to relax 5. The search was for the whole molecule, and didn't look for its reactions, whose products may lie much lower. Starts were put in contact, so a barrier may lie between the gas and a structure here.", "known_errors": "This sort of face wasn't checked against measurements. On others r²SCAN+rVV10 mostly bound small adsorbates too strongly, with mean errors of 23% for atoms, radicals and CO on bare metals, 31% for other molecules there and 41% on bare conducting compounds. Against the RPA on its own structures, on Cu, Ru, Mo and TiN, r²SCAN+rVV10 bound molecules more strongly by 0.42 eV on average (44%, in 38 cases), and atoms and radicals by 0.45 eV (12%, in 17). rev-vdW-DF2 did so by 21% and 13%. In 70 random cases, two searches that were at least as thorough as this one differed by over 0.05 eV in five (by up to 1.2 eV, or about 50%), and in a sixth only one of them found a minimum with the molecule whole. So a lower structure is missed in a few per cent or more. In 25 cases, 1.3 to 2 times the area moved the energy by 0.02 eV on average (1%), and 0.19 at most. On ten metallic faces two more held layers moved CO's and O's energies by 0.06 eV on average (2%), and by 0.13 at most.", "notes": ["θ-TaN has the structure of WC, and isn't the usual hexagonal phase, ε. Barrier films are mostly cubic or amorphous. The full, ordered layer is an idealised ending."], "adsorption_energy_eV": {"r²SCAN+rVV10": -0.42, "rev-vdW-DF2": -0.36, "vdW-DF2": -0.4}, "agreement": "The 3 functionals agree on the sign. They span 0.06 eV, or 14% of r²SCAN+rVV10's value.", "in_r²SCAN+rVV10": {"geometry": {"about": "A bond here is a distance within 0.4 Å of the sum of two covalent radii, or 0.3 Å with H.", "binding": "No atom of it is within bonding distance of the surface, and it has no ordinary hydrogen bond.", "pair_that_comes_nearest_to_a_bond_ang": {"adsorbate Cl to surface H": 2.76}, "height_of_its_lowest_Cl_over_the_outermost_N_ang": 3.37, "its_most_changed_bonds_free_and_adsorbed_ang": {"Si–Cl": [[2.022, 2.023], [2.022, 2.023], [2.022, 2.023], [2.022, 2.022]]}, "largest_move_in_the_slab_but_for_H_ang": {"N": 0.0}, "shortest_distance_to_its_periodic_images_ang": 7.38}, "parts_of_the_energy_eV": {"straining_the_slab": 0.0, "straining_the_adsorbate": 0.0, "joining_the_two_in_those_shapes": -0.42}, "rVV10's_term_within_the_whole_eV": -0.33, "bader_charges_e": {"net_on_the_adsorbate's_atoms": -0.01}, "dipole_of_the_free_adsorbate_debye": 0.0, "work_function_clean_and_covered_eV": [2.97, 2.98], "vibrations": {"about": "Harmonic and unscaled. The slab is fixed. Modes against the surface are rough, and those under 100 cm⁻¹ aren't listed.", "free_per_cm": [614, 611, 611, 416, 218, 218, 218, 145, 145], "adsorbed_per_cm": [616, 604, 604, 413, 217, 217, 214, 146, 145], "change_of_zero_point_energy_on_adsorption_eV": 0.01}, "other_relaxed_structures": [{"binding": "Its Si is bonded to 1 N of the surface. It accepts 6 hydrogen bonds.", "closest_bonds": ["adsorbate Si (which had bonds to 4 Cl) to surface N (which had bonds to 1 H and 3 Ta), 1.81 Å"], "energy_from_the_same_zero_eV": 0.41}], "structure": {"about": "In Å, from the slab's nearest atom, with z along the outward normal.", "cell_ang": [[10.15, 0.0, 0.0], [-5.075, 8.79, 0.0], [0.0, 0.0, 32.0]], "adsorbate": ["Si 3.34 0.00 3.04", "Cl 4.22 1.70 2.36", "Cl 4.36 -1.60 2.36", "Cl 3.34 0.00 5.06", "Cl 1.43 -0.08 2.36"], "nearest_atoms_of_the_slab": ["H 0.00 0.00 0.00", "H 5.09 2.93 0.00", "H 5.09 -2.94 0.00", "H 2.54 1.48 0.00", "H 5.10 0.00 0.00", "H 2.54 -1.48 0.00", "N 0.00 -0.01 -1.01", "N 5.08 2.92 -1.01", "N 5.08 -2.94 -1.01", "N 2.54 1.46 -1.01", "N 5.08 -0.01 -1.01", "N 2.54 -1.48 -1.01"]}}, "as_the_other_functionals_relaxed_it": {"rev-vdW-DF2": {"lattice_longer_by_percent": 0.3, "distance_from_its_Cl_to_H_ang": 2.81}, "vdW-DF2": {"lattice_longer_by_percent": 2.7, "distance_from_its_Cl_to_H_ang": 2.87}}, "orbital_levels_from_the_vacuum_eV": {"about": "An empty level within 1.2 eV of the vacuum is left out.", "r²SCAN+rVV10": {"free_adsorbate": {"highest_filled": -8.47, "lowest_empty": -1.39}}}, "runs_below": "They are those on the slab with its adsorbate, and any that ran out of memory. The references' had like inputs, and are left out with their warnings. The first steps were stopped after six on purpose, which the DFT code can call a failure.", "run_times": ["relaxations with a learned potential, and not DFT (113 atoms): 24 s on one shared H100.", "search for poses with the learned potential PET-MAD-S 1.6.0 and D3 (113 atoms): 875 s on 16 vCPUs (AMD EPYC).", "r²SCAN+rVV10 first steps from several poses in the DFT code, 3 runs (113 atoms): 803 to 1,746 s each on 8 vCPUs (AMD EPYC).", "r²SCAN+rVV10 relaxation, 3 runs (113 atoms): 104 to 171 s each on 8 vCPUs (AMD EPYC, Intel Xeon).", "r²SCAN+rVV10 forces at displaced structures, for vibrations, in the DFT code (113 atoms): 3,851 s on 8 vCPUs (AMD EPYC).", "run in the DFT code that needed more memory, 2 runs: 1,282 to 1,443 s each on 8 vCPUs (AMD EPYC).", "r²SCAN+rVV10 single point (113 atoms): 614 s on 16 vCPUs (AMD EPYC).", "r²SCAN+rVV10 single point, 4 runs (113 atoms): 1,071 to 1,339 s each on 8 vCPUs (AMD EPYC).", "rev-vdW-DF2 relaxation (113 atoms): 904 s on 8 vCPUs (AMD EPYC).", "rev-vdW-DF2 single point (113 atoms): 288 s on 8 vCPUs (AMD EPYC).", "vdW-DF2 relaxation (113 atoms): 716 s on 8 vCPUs (AMD EPYC).", "vdW-DF2 single point (113 atoms): 353 s on 8 vCPUs (AMD EPYC)."]}